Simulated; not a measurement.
{"material": "amorphous SiO₂/largely crystalline HfO₂ with an oxide layer of 50% Pb and 50% Sr", "family": "dipole layers between amorphous silica and largely crystalline hafnia", "design": {"dopant": "Sr", "codopant": "Pb", "share": 50}, "added_cations_1e14_per_cm2": {"Pb": 3.63, "Sr": 3.63}, "method": "Learned potentials made this structure. NEP89 quenched the two films, and PET-MAD relaxed them, and then, with every mass set to 25 u, melted the middle of the stack at 5000 K, held it at 3200 K for 4.5 ps, cooled it to 1400 K in 9 ps and then to 100 K, and relaxed it. r²SCAN at 500 eV (PAW, Γ point, dipole correction) then relaxed it for up to 12 steps, towards 0.12 eV/Å. Atoms tagged 0 stayed where the potentials put them, and those tagged 2 moved as one body. The undoped stacks' and crystalline oxides' values were calculated beforehand in the DFT code, with the same PAW files. A threshold shift is the vacuum step of a blank, which is the same stack with a layer of HfO₂, less this stack's.", "check_against_measurements": "This method missed its check: for six elements, differences between mean shifts were 0.32 V off, where 0.25 was allowed and predicting no change gives 0.44. That supports a large change's direction, and not its size. The other quantities are unchecked. No measured shift was compared for Pb. Measured with Sr alone, in other stacks: the most negative of five caps of unknown dose (Kirsch et al., Applied Physics Letters, 2008), whose shifts were 0.25 to 0.6 V in size (Sivasubramani et al., VLSI Symposium 2007).", "limits": "There is no silicon channel, gate metal or fixed charge, and the layer was put at the interface by hand. The potentials have no explicit long-range electrostatics. PET-MAD's energies favour large dipoles more than r²SCAN's do, so it probably exaggerates differences between layers. The slab's free faces can set its gap. The melt's height is fixed by an assumed volume for each oxide, which the added thickness mostly repeats.", "note": "This is one small glass. Its step scatters from glass to glass by 0.6 to 1.2 V, depending on the layer, so only the mean of many is a prediction. A state's shares are as the DFT code divides it among the atoms, and another division would give other shares.", "zero_of_the_shifts": "The blank only adds HfO₂ to HfO₂, which should shift nothing, yet its vacuum step lies 0.26 ± 0.05 V from that of the stack with no layer, for an unknown cause. So the zero of these shifts is unsure by about that much, and those from the blank were mostly more negative than the measured ones.", "threshold_shift_of_all_cells_V": {"mean": -1.064, "standard_error": 0.081, "cells": 126, "mean_from_the_stack_with_no_layer": -0.791}, "r2SCAN": {"vacuum_step_hafnia_less_silica_eV": 0.033, "slab_gap_eV": 4.001, "highest_filled_state_shares": {"Si": 0.0, "O": 0.72, "Hf": 0.03, "Pb": 0.24, "Sr": 0.01}, "lowest_empty_state_shares": {"Si": 0.01, "O": 0.43, "Hf": 0.12, "Pb": 0.42, "Sr": 0.01}, "threshold_shift_V": -1.649, "largest_force_left_eV_per_angstrom": 0.092, "dopants": {"Pb": {"effective_coordination_number": 3.95, "oxygen_bond_angstrom": 2.392, "share_of_its_oxygens_on_Si": 0.43, "share_of_its_oxygens_on_Hf": 0.64}, "Sr": {"effective_coordination_number": 5.05, "oxygen_bond_angstrom": 2.466, "share_of_its_oxygens_on_Si": 0.76, "share_of_its_oxygens_on_Hf": 0.29}}, "Si_O_Si_bridges": 42, "oxygens_on_one_Si": 12, "O_O_bonds": 0}, "structure_from_the_learned_potentials": {"cell_angstrom": [10.5, 10.5, 29.0], "elements": "Si O Si O O O O O O Si O O O O Si Si O Si O Si O O O O Si O Si Si O O Si O O Si Si Si O O O Si O Si O O O Si Si Si Si O O O O O O O O O O O Si Si O O Si O O Si O O O O Hf O O O O O O O O O O O Hf Hf Hf O Hf O O O O O Hf Hf O O Hf O Hf O O O Hf O O O O Hf Hf O O Hf O O O O Hf Hf O O Hf Hf O O Hf O O Hf O O O Hf Hf O O O Hf O Hf O Hf O O Pb Sr O O Pb Sr Pb O O Pb Sr O O Sr O", "tags": "1110101011001010111000011000011000001001101011011110011011100010000111001111212221121112122211122121222212112221222121112112111221111221122122221111111111111111", "positions_angstrom": [[4.817, 0.854, 12.989], [8.584, 1.38, 11.975], [2.292, 2.329, 16.746], [9.895, 1.526, 6.008], [7.514, 4.438, 12.634], [2.95, 8.216, 5.286], [4.858, 10.197, 14.083], [3.954, 6.67, 8.71], [10.119, 1.264, 10.003], [8.942, 2.274, 10.702], [7.539, 0.433, 5.239], [5.524, 9.154, 5.21], [2.647, 8.532, 9.799], [8.316, 4.594, 7.651], [6.328, 9.629, 10.863], [4.426, 3.384, 8.533], [2.97, 3.945, 12.178], [7.311, 4.178, 8.869], [1.918, 2.312, 10.352], [0.412, 2.685, 6.551], [1.203, 8.597, 7.197], [1.874, 0.763, 8.175], [1.94, 2.366, 6.134], [7.543, 5.255, 10.074], [10.364, 6.945, 12.754], [10.326, 4.081, 5.986], [7.068, 9.426, 5.681], [8.041, 10.284, 8.28], [0.317, 2.795, 8.18], [5.215, 8.854, 9.949], [5.087, 2.935, 15.342], [9.375, 7.399, 7.231], [2.1, 6.208, 6.78], [9.219, 7.242, 5.614], [4.06, 9.236, 5.94], [2.875, 1.327, 6.985], [4.945, 4.542, 15.165], [3.12, 4.274, 8.205], [8.546, 5.795, 5.288], [8.447, 4.954, 11.428], [5.763, 0.422, 11.688], [1.636, 7.568, 6.007], [7.156, 8.702, 11.831], [5.764, 4.244, 8.18], [7.759, 2.79, 9.672], [3.251, 2.711, 11.236], [8.265, 1.59, 6.116], [4.064, 8.279, 8.979], [1.422, 7.531, 10.195], [4.434, 2.965, 10.111], [7.531, 10.164, 9.792], [0.289, 7.352, 5.081], [3.415, 0.221, 5.941], [1.125, 7.471, 11.771], [3.485, 1.376, 12.19], [9.588, 9.929, 7.945], [9.314, 6.292, 11.666], [5.35, 2.253, 13.807], [9.575, 3.721, 11.21], [7.849, 1.303, 7.695], [10.303, 8.498, 7.994], [2.657, 5.803, 8.254], [1.557, 6.111, 9.418], [7.112, 9.356, 7.313], [8.732, 4.411, 6.107], [4.313, 8.902, 7.491], [8.168, 8.371, 5.079], [0.983, 1.738, 9.193], [1.278, 2.437, 15.555], [0.049, 8.221, 9.575], [4.19, 2.051, 7.631], [7.878, 3.098, 5.615], [5.782, 6.582, 16.334], [5.401, 6.668, 18.365], [4.49, 3.16, 19.48], [7.808, 0.9, 20.348], [0.698, 4.314, 23.92], [2.226, 3.493, 17.901], [4.2, 4.314, 23.92], [0.699, 9.563, 23.92], [9.451, 1.905, 21.911], [4.092, 0.784, 20.275], [4.184, 8.581, 19.898], [7.7, 9.562, 23.919], [7.98, 9.842, 17.491], [2.601, 7.397, 19.735], [5.961, 7.749, 19.938], [4.201, 9.563, 23.92], [5.792, 4.827, 19.317], [5.95, 9.88, 22.1], [5.948, 1.907, 21.911], [9.451, 9.88, 22.099], [0.891, 3.216, 20.12], [6.858, 6.527, 14.623], [0.702, 4.712, 18.732], [2.449, 8.412, 23.491], [4.196, 7.123, 23.858], [2.188, 6.124, 18.208], [9.451, 3.163, 23.493], [9.692, 5.988, 18.154], [4.2, 5.748, 22.39], [7.702, 4.314, 23.921], [7.702, 7.121, 23.861], [4.201, 1.873, 23.867], [9.529, 7.394, 19.541], [2.45, 4.632, 22.102], [3.844, 2.226, 16.13], [6.272, 0.287, 18.185], [9.451, 4.627, 22.098], [5.95, 3.163, 23.494], [9.451, 8.412, 23.491], [6.757, 5.004, 17.384], [0.7, 7.121, 23.864], [4.201, 0.501, 22.395], [2.444, 7.158, 21.906], [4.245, 5.886, 20.338], [0.701, 1.872, 23.866], [8.891, 3.969, 15.561], [7.914, 3.46, 17.201], [0.769, 9.942, 18.498], [2.452, 1.91, 21.912], [7.758, 8.503, 19.468], [5.943, 1.522, 19.722], [2.45, 3.165, 23.495], [8.129, 0.116, 15.717], [2.317, 8.814, 17.815], [9.608, 1.925, 19.797], [5.951, 4.63, 22.102], [5.951, 7.156, 21.908], [2.647, 2.184, 19.725], [7.298, 5.903, 20.221], [0.662, 5.97, 20.304], [9.608, 3.348, 18.35], [7.701, 0.498, 22.393], [0.7, 5.75, 22.39], [6.455, 2.522, 16.125], [7.055, 3.138, 19.146], [7.7, 1.871, 23.862], [0.702, 0.5, 22.394], [9.782, 8.678, 17.837], [7.702, 5.747, 22.391], [9.453, 7.156, 21.908], [5.95, 8.413, 23.49], [2.451, 9.884, 22.103], [9.688, 8.231, 13.425], [1.992, 7.219, 16.271], [7.92, 2.216, 14.114], [6.751, 8.35, 16.651], [2.178, 1.068, 17.876], [9.138, 6.201, 15.543], [7.202, 8.929, 14.217], [5.537, 5.461, 13.071], [4.125, 7.522, 15.852], [0.778, 8.481, 19.915], [4.45, 9.852, 16.621], [9.428, 9.618, 11.467], [0.308, 5.825, 13.812], [9.529, 0.654, 18.241], [1.062, 3.602, 13.51], [0.786, 0.693, 20.184]]}, "structure_after_r2SCAN": {"cell_angstrom": [10.5, 10.5, 29.0], "elements": "Si O Si O O O O O O Si O O O O Si Si O Si O Si O O O O Si O Si Si O O Si O O Si Si Si O O O Si O Si O O O Si Si Si Si O O O O O O O O O O O Si Si O O Si O O Si O O O O Hf O O O O O O O O O O O Hf Hf Hf O Hf O O O O O Hf Hf O O Hf O Hf O O O Hf O O O O Hf Hf O O Hf O O O O Hf Hf O O Hf Hf O O Hf O O Hf O O O Hf Hf O O O Hf O Hf O Hf O O Pb Sr O O Pb Sr Pb O O Pb Sr O O Sr O", "tags": "1110101011001010111000011000011000001001101011011110011011100010000111001111212221121112122211122121222212112221222121112112111221111221122122221111111111111111", "positions_angstrom": [[4.778, 0.815, 12.911], [8.596, 1.388, 11.938], [2.106, 2.348, 16.495], [9.895, 1.526, 6.008], [7.518, 4.437, 12.579], [2.95, 8.216, 5.286], [4.761, 10.155, 13.991], [3.954, 6.67, 8.71], [10.11, 1.257, 9.971], [8.937, 2.278, 10.664], [7.539, 0.433, 5.239], [5.524, 9.154, 5.21], [2.645, 8.528, 9.787], [8.316, 4.594, 7.651], [6.352, 9.597, 10.824], [4.426, 3.384, 8.533], [2.999, 3.905, 12.155], [7.305, 4.184, 8.861], [1.9, 2.332, 10.336], [0.412, 2.685, 6.551], [1.203, 8.597, 7.197], [1.874, 0.763, 8.175], [1.94, 2.366, 6.134], [7.544, 5.272, 10.042], [10.369, 6.938, 12.726], [10.326, 4.081, 5.986], [7.068, 9.426, 5.681], [8.041, 10.284, 8.28], [0.317, 2.795, 8.18], [5.215, 8.859, 9.92], [4.948, 2.965, 15.164], [9.375, 7.399, 7.231], [2.1, 6.208, 6.78], [9.219, 7.242, 5.614], [4.06, 9.236, 5.94], [2.875, 1.327, 6.985], [4.806, 4.561, 14.939], [3.12, 4.274, 8.205], [8.546, 5.795, 5.288], [8.452, 4.961, 11.389], [5.803, 0.369, 11.682], [1.636, 7.568, 6.007], [7.205, 8.624, 11.715], [5.764, 4.244, 8.18], [7.741, 2.79, 9.651], [3.256, 2.678, 11.207], [8.265, 1.59, 6.116], [4.06, 8.277, 8.972], [1.421, 7.528, 10.186], [4.446, 2.944, 10.096], [7.534, 10.194, 9.781], [0.289, 7.352, 5.081], [3.415, 0.221, 5.941], [1.15, 7.456, 11.761], [3.465, 1.29, 12.064], [9.588, 9.929, 7.945], [9.342, 6.283, 11.618], [5.282, 2.225, 13.675], [9.58, 3.728, 11.139], [7.849, 1.303, 7.695], [10.303, 8.498, 7.994], [2.657, 5.803, 8.254], [1.551, 6.109, 9.408], [7.112, 9.356, 7.313], [8.732, 4.411, 6.107], [4.313, 8.902, 7.491], [8.168, 8.371, 5.079], [0.978, 1.736, 9.185], [1.118, 2.327, 15.274], [0.051, 8.221, 9.569], [4.19, 2.051, 7.631], [7.878, 3.098, 5.615], [5.55, 6.663, 16.11], [5.2, 6.788, 18.125], [4.269, 3.301, 19.213], [7.605, 1.03, 20.099], [0.498, 4.463, 23.67], [1.976, 3.576, 17.566], [3.999, 4.464, 23.67], [0.499, 9.713, 23.671], [9.251, 2.054, 21.661], [3.899, 0.92, 20.029], [3.984, 8.722, 19.63], [7.499, 9.712, 23.67], [7.79, 9.94, 17.302], [2.399, 7.533, 19.483], [5.752, 7.883, 19.696], [4.0, 9.712, 23.67], [5.587, 4.966, 19.103], [5.75, 10.029, 21.851], [5.748, 2.056, 21.661], [9.25, 10.029, 21.85], [0.73, 3.341, 19.876], [6.665, 6.587, 14.434], [0.516, 4.811, 18.494], [2.248, 8.562, 23.241], [3.996, 7.272, 23.608], [2.005, 6.211, 17.986], [9.25, 3.312, 23.243], [9.5, 6.082, 17.891], [4.0, 5.897, 22.14], [7.501, 4.463, 23.671], [7.502, 7.27, 23.611], [4.001, 2.022, 23.618], [9.316, 7.486, 19.305], [2.249, 4.781, 21.852], [3.677, 2.273, 15.912], [6.084, 0.412, 17.962], [9.25, 4.776, 21.848], [5.75, 3.312, 23.244], [9.25, 8.561, 23.242], [6.559, 5.12, 17.158], [0.499, 7.27, 23.615], [4.001, 0.65, 22.145], [2.244, 7.308, 21.657], [4.059, 6.047, 20.09], [0.5, 2.022, 23.616], [8.746, 4.039, 15.435], [7.709, 3.576, 17.049], [0.553, 10.034, 18.274], [2.251, 2.06, 21.663], [7.56, 8.633, 19.223], [5.742, 1.659, 19.49], [2.249, 3.314, 23.245], [7.987, 0.154, 15.507], [2.103, 8.891, 17.619], [9.417, 2.03, 19.57], [5.751, 4.78, 21.853], [5.75, 7.305, 21.659], [2.455, 2.291, 19.481], [7.117, 6.054, 19.971], [0.439, 6.094, 20.048], [9.406, 3.466, 18.171], [7.501, 0.647, 22.143], [0.499, 5.899, 22.141], [6.299, 2.584, 15.985], [6.851, 3.288, 18.962], [7.499, 2.021, 23.613], [0.501, 0.649, 22.144], [9.574, 8.76, 17.596], [7.502, 5.896, 22.141], [9.253, 7.305, 21.659], [5.749, 8.562, 23.241], [2.25, 10.033, 21.854], [9.688, 8.233, 13.366], [1.755, 7.315, 16.049], [7.877, 2.2, 14.063], [6.486, 8.466, 16.448], [1.999, 1.136, 17.656], [8.96, 6.26, 15.429], [7.088, 8.954, 14.075], [5.469, 5.44, 12.88], [3.881, 7.539, 15.629], [0.551, 8.603, 19.692], [4.285, 9.88, 16.484], [9.459, 9.639, 11.469], [0.298, 5.817, 13.777], [9.315, 0.76, 18.01], [0.963, 3.604, 13.32], [0.587, 0.812, 19.937]]}, "run_times": ["melt and quench of 2 cells with the learned potential PET-MAD, 64 runs (160 atoms): 3,573 to 6,079 s each on 4 vCPUs (AMD EPYC, Intel Xeon).", "r²SCAN relaxation, 128 runs (160 atoms): 104 to 586 s each on 16 vCPUs (AMD EPYC, Intel Xeon).", "HSE06 single point, 4 runs (160 atoms): 405 to 635 s each on 16 vCPUs (AMD EPYC)."]}